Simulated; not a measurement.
{"formula": "CaAl12O19", "space_group": "P6_3/mmc", "property": "vacancy", "of": {"defect": "O vacancy", "site": ["O", "6h", 0.8184, 0.6368, 0.25], "charge": 0}, "method": {"name": "r²SCAN supercell, relaxed in a fixed cell", "program": "dft", "known_error": "In 25 pure metals the vacancy's energy was 0.3 eV from the measured one on average and up to 1.1 eV off, and O's in twelve oxides 0.8 eV and up to 1.9; no alloy or metallic compound was checked, and of magnetic compounds only two oxides, whose O vacancies were 0.3 and 0.9 eV too high."}, "notes": ["It is in a supercell of 192 atoms that repeats every 9.6 Å.", "In the compound the chemical potential of O is at most its element's, and wherever it is lower, the vacancy costs less by as much.", "Only the neutral defect was calculated, though in a crystal with a gap a charged one may cost less.", "An element's sites are numbered in the order in which the structure lists them.", "The remaining notes are on the crystal's structure and ground state.", "The gap in r²SCAN is typically 20 to 30% too narrow, by our tests."], "values": {"formation_energy_with_its_atom_put_in_its_element_eV": 6.83, "the_same_with_no_atom_moved_eV": 7.09, "element_as": "O₂ molecules", "change_of_net_moment_muB": 0.0}, "structure": {"cell": {"a": 5.562, "c": 21.819}, "sites": [["Ca", "2c", "1/3", "2/3", 0.25], ["Al", "2a", 0, 0, 0], ["Al", "2b", 0, 0, 0.25], ["Al", "4f", "1/3", "2/3", 0.5283], ["Al", "4f", "1/3", "2/3", 0.6912], ["Al", "12k", 0.1683, 0.3366, 0.1095], ["O", "4e", 0, 0, 0.1501], ["O", "4f", "1/3", "2/3", 0.0546], ["O", "6h", 0.8184, 0.6368, 0.25], ["O", "12k", 0.155, 0.31, 0.5523], ["O", "12k", 0.4966, 0.9932, 0.1494]], "relaxed_in": "r²SCAN", "starting_structure": "a calculated one from the Materials Project"}, "ground_state": {"method": "r²SCAN", "program": "dft", "energy_above_hull_meV_per_atom": 3, "magnetic_order": "none"}, "notes_on_the_results": {"notes": ["Of the sites that DFT relaxed, the cheapest is O3.", "Relaxing moves the nearest atoms: 3 Al by between 0.17 Å inwards and 0.04 Å outwards.", "The crystal's gap in r²SCAN is 5.42 eV, and the vacancy leaves 2.0 electrons in it, about 2.5 eV above the valence band.", "A learned potential (PET-OMat) gave DFT its first guesses, and found no other low minimum by pushing the atoms around this vacancy. Also relaxed: O1, 0.12 eV higher (its largest move is Al's 0.35 Å and its highest filled level lies about 1.8 eV above the valence band); O5, 0.32 eV higher (its largest move is Al's 0.17 Å and its highest filled level lies about 2.0 eV above the valence band). Further sites were relaxed only with that potential, which puts O4 and O2 higher, though it can misrank them."]}, "run_times": {"this_property": ["Choice of a supercell: 1 s on 16 vCPUs (AMD EPYC).", "The learned potential PET-OMat, relaxations of a supercell with a vacancy (191 atoms, 5 defect positions): 3.7 min on 16 vCPUs (AMD EPYC).", "r²SCAN relaxation in a fixed cell, 5 runs (4 k-points): from 40 s (192 atoms, 5 steps) to 84 s (191 atoms, 14 steps) on 16 vCPUs (AMD EPYC), summing to 4.9 min.", "r²SCAN single point, 14 runs: from 13 s (64 atoms, 54 k-points) to 1.7 min (191 atoms, 18 k-points) on 16 vCPUs, summing to 11 min.", "r²SCAN single point (64 atoms, 12 k-points): 13 s on 4 vCPUs (AMD EPYC).", "Together these used 5.2 vCPU-hours.", "Its runs, timed or not, include those on the perfect crystal, but not any shared ones behind its element's energy."]}}